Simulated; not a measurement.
{"material": "amorphous SiO₂/largely crystalline HfO₂ with an oxide layer of 75% Po and 25% Ga", "family": "dipole layers between amorphous silica and largely crystalline hafnia", "design": {"dopant": "Po", "codopant": "Ga", "share": 25}, "added_cations_1e14_per_cm2": {"Ga": 1.81, "Po": 5.44}, "method": "Learned potentials made this structure. NEP89 quenched the two films, and PET-MAD relaxed them, and then, with every mass set to 25 u, melted the middle of the stack at 5000 K, held it at 3200 K for 4.5 ps, cooled it to 1400 K in 9 ps and then to 100 K, and relaxed it. r²SCAN at 500 eV (PAW, Γ point, dipole correction) then relaxed it for up to 12 steps, towards 0.12 eV/Å. Atoms tagged 0 stayed where the potentials put them, and those tagged 2 moved as one body. The undoped stacks' and crystalline oxides' values were calculated beforehand in the DFT code, with the same PAW files. A threshold shift is the vacuum step of a blank, which is the same stack with a layer of HfO₂, less this stack's.", "check_against_measurements": "This method missed its check: for six elements, differences between mean shifts were 0.32 V off, where 0.25 was allowed and predicting no change gives 0.44. That supports a large change's direction, and not its size. The other quantities are unchecked. No measured shift was compared for Ga. No measured shift was compared for Po.", "limits": "There is no silicon channel, gate metal or fixed charge, and the layer was put at the interface by hand. The potentials have no explicit long-range electrostatics. PET-MAD's energies favour large dipoles more than r²SCAN's do, so it probably exaggerates differences between layers. The slab's free faces can set its gap. The melt's height is fixed by an assumed volume for each oxide, which the added thickness mostly repeats.", "note": "This is one small glass. Its step scatters from glass to glass by 0.6 to 1.2 V, depending on the layer, so only the mean of many is a prediction. A state's shares are as the DFT code divides it among the atoms, and another division would give other shares.", "zero_of_the_shifts": "The blank only adds HfO₂ to HfO₂, which should shift nothing, yet its vacuum step lies 0.26 ± 0.05 V from that of the stack with no layer, for an unknown cause. So the zero of these shifts is unsure by about that much, and those from the blank were mostly more negative than the measured ones.", "threshold_shift_of_all_cells_V": {"mean": -0.705, "standard_error": 0.066, "cells": 123, "mean_from_the_stack_with_no_layer": -0.446}, "r2SCAN": {"vacuum_step_hafnia_less_silica_eV": -1.115, "slab_gap_eV": 2.951, "highest_filled_state_shares": {"O": 0.93, "Si": 0.01, "Hf": 0.03, "Po": 0.01, "Ga": 0.03}, "lowest_empty_state_shares": {"O": 0.47, "Si": 0.01, "Hf": 0.01, "Po": 0.51, "Ga": 0.0}, "threshold_shift_V": -0.587, "largest_force_left_eV_per_angstrom": 0.056, "dopants": {"Ga": {"effective_coordination_number": 4.35, "oxygen_bond_angstrom": 1.879, "share_of_its_oxygens_on_Si": 0.0, "share_of_its_oxygens_on_Hf": 0.75}, "Po": {"effective_coordination_number": 3.82, "oxygen_bond_angstrom": 2.089, "share_of_its_oxygens_on_Si": 0.43, "share_of_its_oxygens_on_Hf": 0.48}}, "Si_O_Si_bridges": 42, "oxygens_on_one_Si": 13, "O_O_bonds": 0}, "structure_from_the_learned_potentials": {"cell_angstrom": [10.5, 10.5, 29.0], "elements": "O O O O O Si Si Si Si O Si Si O O O O O O O O Si Si O O Si Si O O O O Si O O Si Si O O Si O O Si Si Si Si O Si O O O O O O Si Si O O O Si O O O O O Si O O O O O Si O O Hf O Hf Hf Hf Hf O O O O O O O O O O O Hf O O O O O O O O O O O O O O Hf Hf Hf O O O O O Hf Hf Hf O O O O O Hf Hf Hf Hf Hf Hf O Hf O Hf Hf O O O O O Hf Hf O O Hf O O O O Po Po O O O O O O Po Ga O O Po O O Po Ga O O O Po O", "tags": "01101001111001001110010101100011110000111111101110000111000000000011100122111121112121122122212112121221121221212121121212212222112211112122211211111111111111111111111", "positions_angstrom": [[1.5, 6.109, 8.462], [1.552, 9.542, 11.661], [6.076, 9.519, 15.742], [9.453, 1.032, 5.135], [8.045, 7.558, 11.654], [4.208, 8.184, 6.14], [9.647, 2.476, 5.93], [8.803, 6.326, 10.948], [1.983, 9.749, 10.126], [5.377, 0.27, 11.17], [7.068, 4.189, 9.375], [3.072, 6.487, 8.328], [7.533, 4.379, 7.831], [9.946, 6.853, 9.954], [8.498, 3.562, 5.516], [2.8, 2.696, 7.454], [9.233, 0.687, 9.633], [9.908, 2.934, 11.034], [5.033, 5.6, 11.921], [9.347, 2.106, 7.493], [7.524, 4.675, 6.245], [8.72, 1.866, 10.635], [7.769, 8.031, 7.574], [5.374, 5.912, 14.535], [6.704, 9.218, 7.603], [0.405, 7.298, 8.751], [3.197, 4.73, 13.604], [3.265, 4.152, 5.37], [8.193, 6.123, 5.86], [9.105, 8.671, 5.334], [9.758, 3.814, 12.409], [2.07, 0.894, 9.692], [7.986, 2.145, 15.29], [5.139, 1.052, 12.596], [9.963, 10.041, 5.646], [0.976, 9.902, 5.127], [5.645, 8.907, 6.418], [2.952, 1.328, 8.318], [4.029, 0.258, 13.498], [3.6, 7.428, 13.171], [4.302, 5.973, 13.326], [4.376, 5.148, 10.516], [7.994, 1.664, 13.596], [3.212, 0.539, 14.909], [9.497, 5.408, 12.11], [2.338, 2.895, 5.897], [4.6, 2.546, 12.299], [3.796, 6.479, 9.78], [5.483, 4.343, 9.635], [3.351, 7.867, 7.493], [0.69, 3.065, 5.765], [9.98, 10.101, 7.268], [4.397, 5.188, 6.008], [4.864, 10.156, 9.749], [5.969, 9.205, 9.06], [9.09, 0.402, 14.072], [5.934, 4.643, 5.805], [2.359, 10.478, 5.742], [3.961, 5.355, 7.576], [3.424, 9.337, 5.32], [2.252, 0.192, 7.374], [2.692, 1.472, 5.147], [4.458, 0.77, 8.582], [8.807, 7.499, 6.467], [10.143, 7.243, 7.33], [4.354, 6.725, 5.393], [1.097, 8.714, 9.19], [7.549, 2.727, 9.895], [8.185, 7.714, 14.786], [9.003, 0.622, 8.05], [7.481, 0.161, 7.62], [3.537, 9.286, 10.021], [3.939, 5.008, 23.444], [5.089, 3.258, 23.869], [8.029, 8.743, 19.749], [5.355, 3.213, 18.431], [0.604, 6.731, 18.366], [0.184, 3.324, 18.634], [10.339, 3.267, 23.873], [1.642, 10.187, 20.268], [1.561, 6.658, 20.214], [1.885, 5.071, 18.132], [2.647, 3.265, 23.82], [8.246, 1.072, 11.941], [5.409, 5.009, 22.055], [6.478, 6.592, 16.935], [9.248, 10.474, 19.748], [5.408, 8.51, 22.053], [10.335, 10.266, 23.868], [3.156, 8.65, 19.701], [7.893, 10.265, 23.819], [7.935, 8.514, 21.861], [5.41, 1.512, 22.05], [3.364, 2.634, 17.773], [2.644, 10.262, 23.816], [7.144, 4.304, 17.952], [10.243, 8.229, 13.374], [2.688, 1.517, 21.861], [6.431, 1.183, 13.542], [2.686, 8.516, 21.856], [6.337, 1.402, 18.187], [5.086, 10.261, 23.866], [5.084, 6.759, 23.868], [4.657, 5.147, 18.47], [1.962, 8.557, 13.373], [1.274, 10.267, 22.343], [2.739, 1.571, 19.692], [7.937, 5.013, 21.864], [10.335, 6.763, 23.869], [2.675, 2.125, 14.798], [7.892, 6.767, 23.819], [3.965, 0.047, 19.244], [6.527, 3.261, 22.343], [7.907, 1.5, 19.594], [1.277, 3.267, 22.345], [6.783, 10.292, 20.274], [9.82, 8.105, 19.122], [7.939, 1.516, 21.862], [9.182, 3.109, 20.038], [7.896, 3.264, 23.82], [3.084, 5.078, 19.824], [3.936, 8.51, 23.442], [9.187, 8.514, 23.447], [8.031, 4.793, 19.708], [6.523, 6.761, 22.344], [9.19, 5.013, 23.448], [2.642, 6.766, 23.812], [3.942, 1.511, 23.444], [7.266, 8.972, 17.958], [5.372, 10.17, 17.489], [6.525, 10.262, 22.343], [0.158, 8.516, 22.057], [0.677, 3.417, 16.583], [6.67, 3.237, 20.18], [4.666, 8.379, 18.232], [9.907, 10.098, 16.831], [9.19, 1.516, 23.448], [0.326, 9.965, 18.594], [0.16, 1.52, 22.057], [2.688, 5.011, 21.859], [1.272, 6.765, 22.34], [9.138, 2.085, 17.831], [1.497, 3.356, 20.201], [0.158, 5.015, 22.055], [9.763, 5.236, 18.834], [10.124, 6.403, 14.648], [6.702, 4.835, 15.811], [3.038, 4.221, 10.75], [4.05, 3.168, 20.042], [4.119, 6.865, 20.147], [3.916, 0.368, 16.321], [7.774, 5.383, 10.182], [1.773, 8.483, 18.218], [8.343, 9.023, 13.125], [5.483, 6.787, 18.691], [10.136, 6.786, 16.595], [1.098, 1.391, 18.472], [2.681, 3.774, 16.228], [0.576, 3.818, 13.32], [1.995, 9.979, 14.721], [9.821, 1.435, 15.944], [7.144, 8.201, 16.258], [7.017, 6.748, 19.935], [1.524, 6.932, 14.564], [5.206, 3.619, 16.294], [2.598, 3.146, 12.448], [8.443, 3.235, 13.166]]}, "structure_after_r2SCAN": {"cell_angstrom": [10.5, 10.5, 29.0], "elements": "O O O O O Si Si Si Si O Si Si O O O O O O O O Si Si O O Si Si O O O O Si O O Si Si O O Si O O Si Si Si Si O Si O O O O O O Si Si O O O Si O O O O O Si O O O O O Si O O Hf O Hf Hf Hf Hf O O O O O O O O O O O Hf O O O O O O O O O O O O O O Hf Hf Hf O O O O O Hf Hf Hf O O O O O Hf Hf Hf Hf Hf Hf O Hf O Hf Hf O O O O O Hf Hf O O Hf O O O O Po Po O O O O O O Po Ga O O Po O O Po Ga O O O Po O", "tags": "01101001111001001110010101100011110000111111101110000111000000000011100122111121112121122122212112121221121221212121121212212222112211112122211211111111111111111111111", "positions_angstrom": [[1.5, 6.109, 8.462], [1.527, 9.532, 11.64], [6.003, 9.49, 15.655], [9.453, 1.032, 5.135], [8.041, 7.609, 11.64], [4.208, 8.184, 6.14], [9.647, 2.476, 5.93], [8.771, 6.38, 10.911], [1.984, 9.752, 10.112], [5.396, 0.273, 11.154], [7.058, 4.219, 9.368], [3.072, 6.487, 8.328], [7.533, 4.379, 7.831], [9.937, 6.896, 9.941], [8.498, 3.562, 5.516], [2.8, 2.696, 7.454], [9.228, 0.697, 9.633], [9.94, 2.928, 11.034], [5.024, 5.59, 11.901], [9.347, 2.106, 7.493], [7.524, 4.675, 6.245], [8.728, 1.889, 10.624], [7.769, 8.031, 7.574], [5.367, 5.927, 14.506], [6.704, 9.218, 7.603], [0.412, 7.309, 8.741], [3.207, 4.733, 13.592], [3.265, 4.152, 5.37], [8.193, 6.123, 5.86], [9.105, 8.671, 5.334], [9.735, 3.847, 12.377], [2.076, 0.899, 9.694], [7.997, 2.199, 15.234], [5.111, 1.075, 12.554], [9.963, 10.041, 5.646], [0.976, 9.902, 5.127], [5.645, 8.907, 6.418], [2.952, 1.328, 8.318], [3.991, 0.28, 13.442], [3.599, 7.444, 13.134], [4.296, 5.985, 13.302], [4.364, 5.149, 10.496], [7.967, 1.7, 13.562], [3.164, 0.557, 14.847], [9.476, 5.43, 12.041], [2.338, 2.895, 5.897], [4.537, 2.545, 12.224], [3.804, 6.494, 9.772], [5.466, 4.332, 9.622], [3.351, 7.867, 7.493], [0.69, 3.065, 5.765], [9.98, 10.101, 7.268], [4.397, 5.188, 6.008], [4.865, 10.154, 9.741], [5.966, 9.196, 9.057], [9.016, 0.394, 14.045], [5.934, 4.643, 5.805], [2.359, 10.478, 5.742], [3.961, 5.355, 7.576], [3.424, 9.337, 5.32], [2.252, 0.192, 7.374], [2.692, 1.472, 5.147], [4.458, 0.77, 8.582], [8.807, 7.499, 6.467], [10.143, 7.243, 7.33], [4.354, 6.725, 5.393], [1.116, 8.719, 9.166], [7.569, 2.777, 9.908], [8.106, 7.692, 14.742], [9.003, 0.622, 8.05], [7.481, 0.161, 7.62], [3.539, 9.292, 10.032], [3.825, 4.952, 23.37], [4.975, 3.201, 23.795], [7.914, 8.686, 19.688], [5.249, 3.159, 18.346], [0.491, 6.674, 18.309], [0.05, 3.262, 18.582], [10.225, 3.211, 23.799], [1.54, 10.136, 20.186], [1.447, 6.591, 20.135], [1.808, 5.035, 18.04], [2.533, 3.209, 23.746], [8.231, 1.101, 11.923], [5.296, 4.953, 21.981], [6.426, 6.542, 16.908], [9.136, 10.412, 19.688], [5.295, 8.454, 21.979], [10.222, 10.21, 23.794], [3.043, 8.603, 19.628], [7.78, 10.208, 23.744], [7.822, 8.458, 21.787], [5.296, 1.456, 21.976], [3.242, 2.592, 17.691], [2.531, 10.206, 23.742], [7.052, 4.228, 17.873], [10.184, 8.272, 13.375], [2.575, 1.461, 21.786], [6.394, 1.242, 13.506], [2.573, 8.46, 21.782], [6.233, 1.358, 18.117], [4.972, 10.205, 23.791], [4.97, 6.703, 23.794], [4.552, 5.096, 18.388], [1.937, 8.539, 13.341], [1.161, 10.211, 22.268], [2.625, 1.518, 19.623], [7.824, 4.957, 21.789], [10.221, 6.707, 23.795], [2.601, 2.125, 14.727], [7.779, 6.711, 23.745], [3.855, 0.002, 19.15], [6.414, 3.205, 22.269], [7.795, 1.441, 19.539], [1.164, 3.211, 22.271], [6.663, 10.236, 20.187], [9.696, 8.044, 19.042], [7.825, 1.46, 21.788], [9.074, 3.066, 19.984], [7.782, 3.208, 23.746], [2.983, 5.027, 19.763], [3.823, 8.454, 23.367], [9.074, 8.458, 23.372], [7.918, 4.742, 19.643], [6.41, 6.704, 22.27], [9.077, 4.957, 23.373], [2.529, 6.71, 23.738], [3.828, 1.454, 23.37], [7.159, 8.952, 17.891], [5.289, 10.126, 17.435], [6.412, 10.206, 22.269], [0.045, 8.46, 21.982], [0.554, 3.393, 16.51], [6.561, 3.191, 20.098], [4.552, 8.329, 18.144], [9.792, 10.023, 16.767], [9.077, 1.46, 23.374], [0.207, 9.901, 18.533], [0.047, 1.463, 21.983], [2.574, 4.955, 21.784], [1.159, 6.709, 22.266], [9.029, 2.012, 17.78], [1.389, 3.303, 20.111], [0.045, 4.959, 21.98], [9.643, 5.177, 18.739], [10.075, 6.402, 14.548], [6.61, 4.798, 15.788], [3.006, 4.255, 10.736], [3.944, 3.114, 19.961], [4.01, 6.819, 20.068], [3.885, 0.387, 16.248], [7.725, 5.455, 10.144], [1.66, 8.426, 18.152], [8.275, 9.032, 13.149], [5.371, 6.741, 18.619], [10.155, 6.758, 16.475], [0.991, 1.334, 18.377], [2.552, 3.756, 16.206], [0.535, 3.873, 13.313], [1.963, 9.971, 14.675], [9.769, 1.379, 15.925], [7.038, 8.156, 16.204], [6.903, 6.692, 19.858], [1.476, 6.847, 14.397], [5.094, 3.603, 16.205], [2.581, 3.192, 12.429], [8.4, 3.281, 13.105]]}, "run_times": ["melt and quench of 2 cells with the learned potential PET-MAD, 64 runs (167 atoms): 2,151 to 11,276 s each on 4 vCPUs (AMD EPYC, Intel Xeon).", "r²SCAN relaxation, 127 runs (167 atoms): 520 to 3,984 s each on 16 vCPUs (AMD EPYC, Intel Xeon).", "HSE06 single point, 4 runs (167 atoms): 663 to 1,108 s each on 16 vCPUs (AMD EPYC, Intel Xeon)."]}